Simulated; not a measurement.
{"guest": "Mg", "face": "Ru(0001)", "about": "Mg in place of Ru, from the face inwards. That bears on whether it gathers at the face of a growing film of Ru, or is buried in it. The face was cut from the crystal with a = 2.71, c = 4.28 Å.", "method": "Plane-wave PAW DFT in VASP 6.6.1, with its usual datasets at 450 eV. rev-vdW-DF2 made the structures, from the proposals of the learned potential PET-MAD. RPBE, BEEF-vdW and r²SCAN+rVV10 are single points on those, with all lengths scaled to each one's own lattice. The face is an ideal one, in a small cell with no other defect, and energies are electronic unless they say otherwise. The slab is Ru54, 10.6 Å thick with its lowest 18 atoms held, in a cell of 0.57 nm² by 24.2 Å. Its k-mesh is 3×3 for structures and 4×4 shifted for energies, which are extrapolated from a Gaussian smearing of 0.2 eV, and have a dipole correction. The slab's runs have no spin, and each state was tested for a magnet from one start in rev-vdW-DF2. Against rev-vdW-DF2's, lengths are +0.9% in RPBE, +0.8% in BEEF-vdW, -0.3% in r²SCAN+rVV10. The guest is counted from solid Mg, and the atom that it replaces from solid Ru.", "search": "One Ru atom was replaced in each of 3 of its planes. At each site, PET-MAD relaxed 32 starts up to 1.5 Å off the site, and DFT the lowest one or two that stayed within 2.4 Å of it and left the other atoms on theirs. Any structure in which whole planes of the film had slid was set aside, even if lower, since these values are for the unfaulted film. The guest may be lower between the atoms, on top of the face, or where a neighbour has filled the site, none of which is sought here, and nor is any barrier.", "known_errors": ["Our check against measurements, mostly quoted ones, had only lone atoms in pure metals, with no halogen and only two on a lattice site. It added the interstitials' zero-point energies. For the deepest H's energy against the enthalpy of solution in the bulk, in 14 cases (H), rev-vdW-DF2 was off by a mean 0.11 eV (24% of their mean size), and by 21% in the changes between them, which met our mark. The first figure is 42% in RPBE, 52% in BEEF-vdW and 23% in r²SCAN+rVV10. For the face's state against the deepest, beside the enthalpy of segregation, in 15 cases (C, S, Si and H), rev-vdW-DF2 was off by a mean 0.29 eV (23% of their mean size), and by 56% in the changes between them, which missed our mark. The first figure is 25% in RPBE, 25% in BEEF-vdW and 30% in r²SCAN+rVV10. Those on a lattice site were off by 0.70 eV (50%) and 0.75 eV (79%), against measurements that we had marked beforehand as weak.", "In random samples, the differences between a case's states and tops moved by a mean 0.01 eV (1% of their mean size) and at most 0.10 eV, in 174 cases, with two more k-points each way in rev-vdW-DF2. Lone atoms' formation energies then moved by a mean 0.01 eV (1% of their mean size) and at most 0.14 eV, in 171 cases. The Bader charges' grid wasn't tested.", "Our DFT code, a second code with its own datasets, differed on the energies between states and tops by a mean 0.02 eV (1% of their mean size) and at most 0.14 eV, in 122 cases, and in r²SCAN+rVV10 by a mean 0.02 eV (1% of their mean size) and at most 0.15 eV, in 122 cases. It didn't repeat the formation energies.", "On lattice sites, a larger slab moved those differences in rev-vdW-DF2 by a mean 0.11 eV (13% of their mean size) and at most 0.53 eV, in 18 cases, and the formation energies by a mean 0.09 eV (5% of their mean size) and at most 0.59 eV, in 20 cases.", "Between the atoms, a larger slab moved those differences in rev-vdW-DF2 by a mean 0.08 eV (4% of their mean size) and at most 0.37 eV, in 9 cases, and the formation energies by a mean 0.05 eV (4% of their mean size) and at most 0.20 eV, in 9 cases.", "With three times the starts, on the same potential, 1 of 119 states and 1 of 15 tops were new or over 0.05 eV lower."], "sites": [{"site_under_the_outermost_atoms_Å": 0.0, "the_guest_lies": "in the site", "formation_energy_eV": {"rev-vdW-DF2": -1.07, "RPBE": -0.89, "BEEF-vdW": -0.96, "r²SCAN+rVV10": -1.07, "range": "0.18 eV, 18% of their mean size", "signs": "agree"}, "energy_over_that_at_4.2_Å_eV": {"rev-vdW-DF2": -1.73, "RPBE": -1.5, "BEEF-vdW": -1.54, "r²SCAN+rVV10": -1.76, "range": "0.26 eV, 16% of their mean size", "signs": "agree"}, "in_rev-vdW-DF2": {"move_off_the_site_Å": 0.58, "height_over_the_clean_face's_outermost_atoms_Å": 0.58, "nearest_neighbours_Å": {"Ru": [2.83, 2.83, 2.83, 2.83, 2.83, 2.83, 3.05, 3.05, 3.05]}, "bader_charge_e": 1.4, "largest_move_of_a_film_atom_Å": 0.06, "it_and_its_neighbours_Å": "Mg 0.00 0.00 0.58; Ru -2.77 0.00 0.00; Ru -1.39 2.40 0.00; Ru 1.39 2.40 0.00; Ru -1.38 -2.40 0.00; Ru 1.38 -2.40 0.00; Ru 2.77 0.00 0.00; Ru 0.00 -1.54 -2.06; Ru -1.33 0.77 -2.06; Ru 1.33 0.77 -2.06"}}, {"site_under_the_outermost_atoms_Å": 2.1, "the_guest_lies": "in the site", "formation_energy_eV": {"rev-vdW-DF2": 0.55, "RPBE": 0.51, "BEEF-vdW": 0.43, "r²SCAN+rVV10": 0.52, "range": "0.12 eV, 24% of their mean size", "signs": "agree"}, "energy_over_that_at_4.2_Å_eV": {"rev-vdW-DF2": -0.11, "RPBE": -0.1, "BEEF-vdW": -0.14, "r²SCAN+rVV10": -0.16, "range": "0.06 eV, 47% of their mean size", "signs": "agree"}, "in_rev-vdW-DF2": {"move_off_the_site_Å": 0.01, "height_over_the_clean_face's_outermost_atoms_Å": -2.07, "nearest_neighbours_Å": {"Ru": [2.64, 2.64, 2.64, 2.68, 2.68, 2.68, 2.74, 2.74, 2.74, 2.74, 2.74, 2.74]}, "bader_charge_e": 1.5, "largest_move_of_a_film_atom_Å": 0.05, "it_and_its_neighbours_Å": "Mg 0.00 0.00 -2.07; Ru -1.38 -0.80 0.04; Ru 0.00 1.59 0.04; Ru 1.38 -0.80 0.04; Ru 0.00 1.58 -4.23; Ru -1.37 -0.79 -4.23; Ru 1.37 -0.79 -4.23; Ru -2.74 0.00 -2.04; Ru 1.37 -2.38 -2.04; Ru -1.37 -2.38 -2.04; Ru 2.74 0.00 -2.04; Ru 1.37 2.37 -2.04; Ru -1.37 2.37 -2.04"}}, {"site_under_the_outermost_atoms_Å": 4.2, "the_guest_lies": "in the site", "formation_energy_eV": {"rev-vdW-DF2": 0.66, "RPBE": 0.61, "BEEF-vdW": 0.57, "r²SCAN+rVV10": 0.69, "range": "0.12 eV, 19% of their mean size", "signs": "agree"}, "in_rev-vdW-DF2": {"move_off_the_site_Å": 0.01, "height_over_the_clean_face's_outermost_atoms_Å": -4.2, "nearest_neighbours_Å": {"Ru": [2.7, 2.7, 2.7, 2.71, 2.71, 2.71, 2.75, 2.75, 2.75, 2.75, 2.75, 2.75]}, "bader_charge_e": 1.5, "largest_move_of_a_film_atom_Å": 0.07, "it_and_its_neighbours_Å": "Mg 0.00 0.00 -4.20; Ru 0.00 -1.57 -6.39; Ru 1.36 0.79 -6.39; Ru -1.36 0.79 -6.39; Ru -1.35 0.78 -1.98; Ru 1.35 0.78 -1.98; Ru 0.00 -1.56 -1.98; Ru -1.37 2.39 -4.17; Ru -2.75 0.00 -4.17; Ru -1.38 -2.38 -4.17; Ru 1.37 2.39 -4.17; Ru 1.38 -2.38 -4.17; Ru 2.75 0.00 -4.17"}}], "run_times": ["rev-vdW-DF2 single points on a crystal at several volumes in VASP, 2 runs (2 atoms): 370 to 495 s each on 16 vCPUs (AMD EPYC).", "RPBE single points on a crystal at several volumes in VASP, 2 runs (2 atoms): 32 to 45 s each on 16 vCPUs (AMD EPYC).", "BEEF-vdW single points on a crystal at several volumes in VASP, 2 runs (2 atoms): 384 to 449 s each on 16 vCPUs (AMD EPYC).", "r²SCAN+rVV10 single points on a crystal at several volumes in VASP, 2 runs (2 atoms): 132 to 168 s each on 16 vCPUs (AMD EPYC).", "a search with the learned potential PET-MAD, 4 runs (54 atoms): 43 to 51 s each on 16 vCPUs (AMD EPYC).", "rev-vdW-DF2 relaxation of a slab in VASP, with the learned potential PET-MAD choosing the steps, 5 runs (54 atoms): 842 to 2,248 s each on 16 vCPUs (AMD EPYC).", "rev-vdW-DF2 single point on a slab in VASP, with Bader's charges by critic2, 4 runs (54 atoms): 633 to 954 s each on 16 vCPUs (AMD EPYC, Intel Xeon).", "RPBE, BEEF-vdW and r²SCAN+rVV10 single points on a slab in VASP, 4 runs (54 atoms): 2,927 to 5,234 s each on 16 vCPUs (AMD EPYC, Intel Xeon).", "rev-vdW-DF2 test for spin in VASP, 4 runs (54 atoms): 1,609 to 2,623 s each on 16 vCPUs (AMD EPYC, Intel Xeon)."]}